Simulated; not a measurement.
{"formula": "Mn3O4", "space_group": "I4_1/amd", "property": "the optical frequencies, with the atoms that move in each", "method": {"name": "lattice dynamics at Γ, starting from the crystal as relaxed in vdW-DF3-opt2", "program": "VASP 6.6.1", "run_in": "vdW-DF3-opt2", "as_run": ["VASP calculated the vibrations at Γ from displacements in vdW-DF3-opt2, for the relaxed crystal, in its magnetic order and averaged over that order's domains."], "in_general": "The harmonic frequencies at the zone centre of the primitive cell are calculated in the ground state's own method and magnetic order, for a metal or an insulator. They leave out the longitudinal shift, anharmonicity and the rest of the zone, so they can't show that a crystal is stable. Against 15 or more crystals' measurements, r²SCAN's and HSE06's highest frequency was typically 2 or 3% off, more if soft. Our DFT code gives the force constants, or VASP the forces on displaced atoms, from which our own scripts take them. The scripts impose the crystal's symmetry and the acoustic sum rule, and find the modes."}, "notes": ["VASP calculated the vibrations at Γ from displacements in vdW-DF3-opt2, for the relaxed crystal, in its magnetic order and averaged over that order's domains."], "structure": {"origin_choice": 2, "cell": {"a": 5.727, "c": 9.343}, "sites": [["Mn", "4a", 0, 0.75, 0.125], ["Mn", "8d", 0, 0, 0.5], ["O", "16h", 0, 0.0249, 0.256]], "relaxed_in": "vdW-DF3-opt2", "starting_structure": "a measured one from the Crystallography Open Database"}, "values": {"lowest_optical_vibration_at_Γ_in_cm⁻¹": 115, "highest_vibration_at_Γ_without_the_longitudinal_shift_in_cm⁻¹": 593}, "notes_on_the_results": {"notes": ["Optical vibrations at Γ in cm⁻¹, each with the element that has the largest share of its kinetic energy: 115 (×2, 83% Mn), 147 (×2, 92% Mn), 154 (×2, 79% Mn), 159 (74% Mn), 169 (93% Mn), 180 (97% Mn), 203 (81% Mn), 221 (×2, 54% O), 245 (88% Mn), 254 (67% O), 272 (×2, 86% O), 280 (100% O), 330 (51% Mn), 334 (76% O), 352 (×2, 53% O), 360 (82% Mn), 368 (100% O), 386 (100% O), 409 (63% O), 441 (81% O), 470 (×2, 94% O), 471 (×2, 67% O), 489 (88% O), 528 (×2, 100% O), 562 (×2, 73% O), 563 (80% O), 572 (97% O), 584 (100% O), 593 (85% O). In a polar crystal these are the transverse frequencies.", "Each element's frequency in cm⁻¹, if one of its atoms moved in every primitive cell, all in step, with the other atoms held, as a root mean square over sites and directions: Mn 263 and O 425. The root mean square of all the frequencies at Γ, with the three acoustic ones as zero, is 365 cm⁻¹."]}, "run_times": {"this_calculation": ["VASP, vdW-DF3-opt2 forces in one displaced cell for Γ phonons, 22 runs (14 atoms, 245 k-points, spin-polarised): 8.6 to 16 min each on 16 vCPUs, summing to 4.2 h."]}}